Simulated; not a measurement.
{"formula": "PuH3", "space_group": "P6_3/mmc", "property": "magnetic ordering temperature, exchange couplings and magnons", "method": {"name": "r²SCAN linear response, with a classical Monte Carlo", "program": "The DFT code and UppASD 6.0.2", "known_error": "Our tests had too few crystals with such spins to give its error."}, "notes": ["The spins are turned slightly, with all the electrons free to relax, and the energy is mapped on E = −Σ J e·e over pairs of unit vectors, so a positive J favours parallel spins.", "The response is on a k-mesh of 405 points, with 92 empty bands and a smearing of 0.05 eV.", "The Curie–Weiss temperature is much rougher than an ordering temperature, and can have the wrong sign where couplings compete.", "With the same couplings, quantum spins S would have mean-field and Curie–Weiss temperatures (S + 1)/S times as large as these classical ones.", "The remaining notes are on the crystal's structure and ground state.", "A partly filled 5f shell has several states in r²SCAN, and a calculation can end in one that is up to 0.1 eV per atom above the lowest, with another gap and another ranking of the magnetic orders.", "r²SCAN puts the filled 5f levels of plutonium too high and the empty ones too low, so the real gap may be much wider than r²SCAN's.", "With spin–orbit coupling a gap in r²SCAN is usually too narrow, so it needn't be nearer the real one than the gap without.", "r²SCAN can choose the wrong magnetic order, or give one to a crystal that really has none."], "caution": "Some of these results are doubtful; see the notes after them.", "structure": {"cell": {"a": 3.752, "c": 6.714}, "sites": [["Pu", "2c", "1/3", "2/3", 0.25], ["H", "2b", 0, 0, 0.25], ["H", "4f", "1/3", "2/3", 0.5922]], "relaxed_in": "r²SCAN", "starting_structure": "a calculated one from the Materials Project"}, "values": {"neel_temperature_K": null}, "measured": ["The measured magnetic order is ferromagnetic, by magnetic susceptibility (quoted by Rudin, arXiv:1307.0764, 2013).", "A real order can be non-collinear, or repeat over a longer distance than any of the few arrangements that are calculated."], "ground_state": {"method": "r²SCAN", "program": "dft", "energy_above_hull_meV_per_atom": 0, "magnetic_order": "antiferromagnetic"}, "notes_on_the_results": {"notes": ["Because of the f moments of Pu, none of the figures below is given as a value.", "In this calculation it is an insulator. That is judged on a k-mesh, between whose points so narrow a gap may close. Its spins are Pu 4.98 μB, with what they induce around them. Spin–orbit coupling is left out, and the functional describes the f moments of Pu badly, so what follows may be far from the truth.", "The chief couplings in meV, each with the first atom's number of such neighbours and how their spins lie: Pu–Pu +0.07 (6 at 3.75 Å, parallel), −5.59 (6 at 4.00 Å, opposed), −1.80 (6 at 5.48 Å, opposed), +0.37 (6 at 6.50 Å, parallel), +0.11 (12 at 6.64 Å, opposed).", "All of one atom's couplings add up to: Pu +45.3 meV. In such a sum each counts as positive where it favours this order. The model fades them out between 7 and 14 Å, and each sum is of the faded ones, though the chief couplings are given whole. In the model, parallel spins lie 44 meV per spin above this order, with the structure held.", "In the model this order is stable against every small turn, so no spiral, canting or other order lies lower.", "In a classical Monte Carlo (UppASD) it orders at 143 K, against 175 K in mean field. The Curie–Weiss temperature is −167 K.", "Magnons, by UppASD's linear spin-wave theory without anisotropy: their band is 19 meV wide, and long waves travel at 8.7 km/s in the fastest direction and 6.1 in the slowest.", "In our tests this response put near neighbours' couplings up to about 4 meV too far in favour of the order that it started from. With couplings as weak as these, that can decide whether the order is stable, and raise its temperature and its magnons' energies and speeds.", "The remaining notes are on the crystal's structure and ground state.", "The ground state's moments on plutonium are the spins alone, without the orbital moments that spin–orbit coupling brings. The real moments on plutonium, and their order, may be quite different, or they may vanish."]}, "run_times": {"this_property": ["r²SCAN single point (8 atoms, 196 k-points, spin-polarised, light settings): 11 s on 4 vCPUs (AMD EPYC).", "r²SCAN single point with exchange couplings (8 atoms, 405 k-points, spin-polarised): 2.8 min on 4 vCPUs (AMD EPYC).", "UppASD, classical Heisenberg Monte Carlo temperature scan with the model's ground state and spin waves (2 spins and 292 couplings per cell, supercells of some thousands of spins): 41 s on 16 vCPUs (Intel Xeon).", "Together these used 23 vCPU-minutes."]}}